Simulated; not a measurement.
{"formula": "K2Hg3Sn2S8", "space_group": "Aea2", "property": "the gap in a hybrid whose share of exact exchange follows the crystal's screening", "method": {"name": "a dielectric-dependent hybrid, starting from the crystal as relaxed in r²SCAN+rVV10", "program": "dft", "run_in": "DD-r²SCANH with spin–orbit coupling", "in_general": "DD-r²SCANH is r²SCAN with a share 1/ε∞ of exact exchange at every range. Elements beyond Ni bring spin–orbit coupling, except beside some lanthanides. Zero-point motion, narrowing wide gaps by up to 1 eV, is omitted. Allowing for both, over 39 solids (Riemelmoser et al., 2026, Nat. Commun. 17, 8323) its mean error was 0.1 eV for gaps under 4.5 eV and 0.4 above. HSE06 rivals it only below 2 eV. The DFT code gives the permittivity and the levels, and our own scripts find the band edges among them.", "caveats": ["This hybrid has no fitted number, but its authors chose r²SCAN as its base by agreement with measured band gaps, and this crystal may have been among those compared."]}, "structure": {"cell": {"a": 19.596, "b": 9.959, "c": 8.32}, "sites": [["K", "8b", 0.1203, 0.213, 0], ["Hg", "4a", 0, 0, 0.3497], ["Hg", "8b", 0.2448, 0.4648, 0.1837], ["Sn", "8b", 0.1315, 0.2188, 0.5017], ["S", "8b", 0.0275, 0.2308, 0.3432], ["S", "8b", 0.124, 0.0163, 0.6608], ["S", "8b", 0.1331, 0.4212, 0.6614], ["S", "8b", 0.2308, 0.2158, 0.343]], "relaxed_in": "r²SCAN+rVV10", "starting_structure": "a measured one from the Crystallography Open Database"}, "values": {"band_gap_by_DD-r²SCANH_in_eV": 2.69, "excess_of_the_least_direct_gap_over_the_band_gap_by_DD-r²SCANH_in_eV": 0.77, "electronic_permittivity_by_r²SCAN": 5.12}, "notes_on_the_results": {"notes": ["The DFT code calculated the crystal as relaxed in r²SCAN+rVV10, with no atom moved, in the dielectric-dependent hybrid DD-r²SCANH, which here is r²SCAN with 19.5% exact exchange at every range.", "That share is the inverse of the electronic permittivity, which by perturbation theory in r²SCAN is 5.12, the mean of the principal values 4.44, 5.38 and 5.55.", "Band gap in DD-r²SCANH, with spin–orbit coupling: 2.69 eV, indirect, from the zone-boundary point k = (0, 1, 0) to Γ. The least direct gap is 3.45 eV, at Γ. Without the coupling the band gap is 2.70 eV. The change that the coupling makes was found on a coarser k-mesh. Here k is in the reciprocal axes of the conventional cell."]}, "run_times": {"this_calculation": ["r²SCAN DFPT permittivity and Born charges with their ground state (30 atoms, 24 k-points, further k-points of its own for the field's response): 1.9 min on 16 vCPUs (AMD EPYC).", "r²SCAN-based global hybrid single point with band energies, 2 runs (30 atoms): 2.3 min (9 k-points, bands at 6 k-points) and 6.3 min (16 k-points, bands at 4 k-points) on 32 vCPUs (AMD EPYC).", "r²SCAN+SOC single point with band energies (30 atoms, 9 k-points, with a search for the band edges over many further k-points): 56 s on 16 vCPUs (AMD EPYC).", "r²SCAN-based global hybrid+SOC single point with band energies (30 atoms, 9 k-points, bands at 1 k-point): 35 min on 8 vCPUs (AMD EPYC).", "Together these used 10 vCPU-hours."]}}